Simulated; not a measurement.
{"formula": "Ge2B2O5", "space_group": "P1", "property": "Pockels effect", "method": {"name": "r²SCAN perturbation theory for χ⁽²⁾, the Raman tensors, the Born charges and the vibrations at Γ, in a clamped cell at 0 K and at low optical frequency", "program": "The DFT code, with our own scripts for combining those by Veithen, Gonze and Ghosez's formula", "known_error": "In our tests on ten bulk crystals with gaps over 1.5 eV in r²SCAN, a main entry was typically 16% from the measured one and 0.6 to 1.3 times it, but three or four times off against films of AlN and GaN, and other entries were rougher."}, "notes": ["r is in Voigt's notation, with x along a and y in the plane of a and b. Symmetry gives the entries that aren't listed, and all change sign in the inverted crystal.", "Each largest value is over all polarisations of the light and directions of the field. The field's sense, which isn't given, is the one that makes r positive, and its parts' signs follow that.", "A field E changes the refractive index n by −n³rE/2.", "The electrons' and the ions' parts are given for the six largest entries only.", "The remaining notes are on the crystal's structure and ground state.", "The gap in r²SCAN is typically 20 to 30% too narrow, by our tests."], "values": {"largest_r_pm_per_V": 2.28, "largest_n3r_pm_per_V": 15.9, "largest_n3r_over_the_permittivity_along_the_field_pm_per_V": 1.36, "of_the_largest_r": {"light_polarised": "at θ = 84° from z and φ = 178° from x", "field": "at θ = 80° from z and φ = 172° from x", "electrons_part_pm_per_V": 0.16, "ions_part_pm_per_V": 2.12, "clamped_permittivity_along_the_field": 11.8, "vibrations_that_give_most": [{"frequency_cm-1": 124, "part_pm_per_V": 0.98, "kinetic_energy": "82% on Ge and 15% on O"}, {"frequency_cm-1": 101, "part_pm_per_V": 0.64, "kinetic_energy": "72% on Ge and 23% on O"}]}, "of_the_largest_n3r_over_the_permittivity": {"light_polarised": "at θ = 85° from z and φ = 176° from x", "field": "at θ = 84° from z and φ = −178° from x", "refractive_index": 1.91, "r_pm_per_V": 2.25, "electrons_part_pm_per_V": 0.2, "ions_part_pm_per_V": 2.05, "clamped_permittivity_along_the_field": 11.5, "vibrations_that_give_most": [{"frequency_cm-1": 124, "part_pm_per_V": 0.9, "kinetic_energy": "82% on Ge and 15% on O"}]}, "r_pm_per_V": {"r11": -2.21, "r23": -0.65, "r21": -0.57, "r33": -0.47, "r32": 0.42, "r52": -0.35, "r13": 0.34, "r53": -0.28, "r12": 0.22, "r51": 0.17, "r42": -0.16, "r43": -0.11, "r61": 0.09, "r41": 0.08, "r62": 0.07, "r22": 0.04, "r63": -0.04, "r31": -0.03}, "electrons_parts_pm_per_V": {"r11": -0.27, "r23": -0.03, "r21": 0.43, "r33": 0.31, "r32": 0.04, "r52": -0.22}, "ions_parts_pm_per_V": {"r11": -1.95, "r23": -0.62, "r21": -1.0, "r33": -0.78, "r32": 0.38, "r52": -0.12}, "refractive_indices_for_light_polarised": {"at θ = 69° from z and φ = −117° from x": 1.884, "at θ = 82° from z and φ = −24° from x": 1.914, "at θ = 22° from z and φ = 86° from x": 1.93}}, "structure": {"cell": {"a": 6.598, "b": 7.088, "c": 7.686, "alpha": 76.7, "beta": 77.34, "gamma": 72.99}, "sites": [["Ge", "1a", 0, 0, 0], ["Ge", "1a", 0.0089, 0.0048, 0.5608], ["Ge", "1a", 0.1964, 0.4767, 0.3283], ["Ge", "1a", 0.5742, 0.9686, 0.8607], ["Ge", "1a", 0.6972, 0.4609, 0.6096], ["Ge", "1a", 0.7679, 0.4244, 0.1838], ["B", "1a", 0.0496, 0.6087, 0.7993], ["B", "1a", 0.1962, 0.2749, 0.699], ["B", "1a", 0.2046, 0.3166, 0.0078], ["B", "1a", 0.5095, 0.8182, 0.4039], ["B", "1a", 0.5388, 0.1186, 0.1699], ["B", "1a", 0.5529, 0.1175, 0.4889], ["O", "1a", 0.0129, 0.235, 0.0799], ["O", "1a", 0.0551, 0.1361, 0.7403], ["O", "1a", 0.0743, 0.4855, 0.6781], ["O", "1a", 0.1238, 0.5327, 0.96], ["O", "1a", 0.3227, 0.229, 0.8467], ["O", "1a", 0.3331, 0.2558, 0.521], ["O", "1a", 0.3383, 0.2793, 0.1468], ["O", "1a", 0.4924, 0.9245, 0.2339], ["O", "1a", 0.5086, 0.62, 0.4498], ["O", "1a", 0.542, 0.9111, 0.531], ["O", "1a", 0.6438, 0.1731, 0.2977], ["O", "1a", 0.6868, 0.1083, 0.9946], ["O", "1a", 0.686, 0.139, 0.6125], ["O", "1a", 0.9134, 0.4036, 0.3877], ["O", "1a", 0.9455, 0.8077, 0.7632]], "relaxed_in": "r²SCAN", "starting_structure": "a guess, made by putting other elements into another crystal's structure, and relaxing or resizing it with learned potentials"}, "ground_state": {"method": "r²SCAN", "program": "dft", "energy_above_hull_meV_per_atom": 100, "magnetic_order": "none"}, "notes_on_the_results": {"notes": ["The electrons' response keeps r²SCAN's own gap, which is about 3.7 eV on its k-mesh, though a mesh can miss the band edges. The cell is clamped, as above its acoustic resonances, so the part that a piezoelectric strain adds is left out.", "The product n³r is largest for about the same light and field as r."]}, "run_times": {"this_property": ["r²SCAN DFPT Raman tensors and χ⁽²⁾ with their ground state (27 atoms, 18 k-points, 3×3×3 k-mesh for the density and further k-points of its own for the field's response): 7.3 min on 16 vCPUs (Intel Xeon).", "r²SCAN DFPT Γ-point phonons, permittivity and Born charges with their ground state (27 atoms, 36 k-points, further k-points of its own for the field's response): 4.5 min on 16 vCPUs (Intel Xeon).", "Together these used 3.2 vCPU-hours."]}}